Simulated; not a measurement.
{"film": "amorphous SiBCN with 8% H", "guest": "Cd", "method": "Plane-wave PAW DFT in our DFT code, at Γ, in fixed periodic cells with one added atom of the guest. Many starts were proposed by a learned potential, and r²SCAN found every structure here, with a cutoff of 330 eV, coarse grids and a held total spin. Energies are single points at those structures, with a free spin and the program's search for lower electronic states, in r²SCAN, r²SCAN+rVV10 and PBEsol at 570 eV, and in HSE06 and DD-PBE0 at 510 eV. (The cutoffs are smooth, and the program's warnings quote their upper ends, 10% higher.) Another method may prefer another site, spin or path than r²SCAN's. DD-PBE0 is PBE0 with 1/ε∞ of exact exchange, here 0.27. A full shell with a wide gap was tested for a magnetic state only in r²SCAN. There is no spin–orbit coupling, and no thermal or zero-point term. A cell's highest filled and lowest empty Kohn–Sham levels are given where they lie at the guest, shifted for its images, which can put them outside the gap.", "cells": "The film is modelled by 5 periodic cells, with no surface, which were chosen from 12 for a low energy and a wide gap. Each was built from chosen groups, with no dangling bond, by Wooten, Winer and Weaire's bond switching on our own rough springs, at a chosen 2.3 g/cm³, so its chemistry is assumed, and a deposited film has more defects. The learned potential PET-MAD-S 1.6 then relaxed each, with or without a brief anneal, and kept whichever of 20 or more local disturbances lowered it, and r²SCAN+rVV10 relaxed it to zero stress. This record uses 3 of them. Once relaxed, the first has a threefold Si, a twofold B and two threefold C, and the second a twofold N.", "check_against_measurements": "We found no measured energy of solution or charge level to check these against. Ten ions' bonds in silica, two silicate glasses and As₂Se₃ were a mean of 3.7% from those in X-ray absorption, and mostly too long, which missed our mark of 3%. The measured ions have compensating charges nearby, which these lack, and six are in a glass of another composition.", "known_errors": "Cells scatter by a median 0.14 eV, and in 10 trials another seed's first search moved the stablest energy by a mean of 0.15 eV (each about 6% of a typical one), and at worst by 0.65 eV. In cells four times as large, 9 energies at charge +1 moved by a mean of 0.02 eV (about 1%), 16 at +2 by 0.10 eV (2%), and 10 at higher charges by 0.25 eV (5%), and at worst by 0.53 eV. About a tenth of charged sites have a potential that is centred away from the guest, and can be further off. VASP's r²SCAN, at the same structures, differed from 21 energies of solution by a mean of 0.04 eV (1.5%). A search twice as hard found a site over 0.1 eV lower for 16 of 81 charges, and ended that much higher for 3. Real films have rarer and deeper sites, and other defects, than a few small cells do, and their density may differ.", "film_alone": {"atoms_in_a_cell": {"Si": 28, "B": 24, "N": 54, "C": 8, "H": 10}, "density_g_per_cm3": 2.4, "r²SCAN_permittivity_at_Γ_as_a_median_of_three_cells": {"static": 6.78, "optical": 3.76}, "gap_at_Γ_eV": {"r²SCAN": 2.57, "r²SCAN+rVV10": 2.55, "PBEsol": 2.1, "HSE06": 3.32, "DD-PBE0": 4.23}, "flaws_summed_over_these_cells": {"Si with 3 bonds": 1, "Si with 5 bonds": 1, "B with 2 bonds": 1, "N with 4 bonds": 4, "C with 3 bonds": 2, "N with 2 bonds": 1, "B with 4 bonds": 2}}, "definitions": "An energy of solution is that of moving one atom from its own crystal (hcp Cd, relaxed in each semilocal method on a dense mesh), or from the vacuum, to the lowest site found in a cell. Any electrons go to or from the middle of that method's gap. A real contact sets another Fermi level, and each eV higher adds the charge × 1 eV, so a negative energy needn't mean that the metal dissolves. A charge is the whole cell's, and needn't be the guest's oxidation state. Its images are corrected by Kumagai and Oba's scheme. Charges from 0 to +2 were tried. A learned potential relaxed over 100 starts in a cell, in its voids and its bonds, and at each charge r²SCAN relaxed the lowest few and some others. The guest replaces no atom, so a slow reaction with the film could end lower. A charge has values only if r²SCAN leaves no loose electron, hole or spin in the film in at least half of the cells, though the film's own bonds may take up or give a pair of electrons. A level under 0 or over the gap lies in a band. Two of the film's atoms count as bonded up to 0.33 Å over their covalent radii's sum, unless both are Si, Ge, B or P and they share two or more N, O or C neighbours. A bond is listed as broken or made only if their distance also changes by over 0.5 Å, and a metal's contacts with metals, Si or Ge aren't listed.", "stablest_charge_at_mid-gap": {"r²SCAN": "0", "r²SCAN+rVV10": "0", "PBEsol": "0", "HSE06": "0", "DD-PBE0": "0"}, "mean_charge_levels_over_the_valence_edge_eV": {"r²SCAN+rVV10": {"+2/0": 0.54}, "PBEsol": {"+2/0": 0.55}, "HSE06": {"+2/0": 1.11}, "DD-PBE0": {"+2/0": 1.59}}, "methods_agree_on": {"the_stablest_charge": true, "the_sign_from_its_crystal": true, "the_sign_from_the_free_atom": true}, "by_charge": {"0": {"mean_from_its_crystal_eV": {"r²SCAN+rVV10": 0.36, "PBEsol": 0.87}, "mean_from_the_free_atom_eV": {"r²SCAN+rVV10": -0.97, "PBEsol": -0.33, "HSE06": -0.19, "DD-PBE0": -0.2}, "r²SCAN_lowest_sites": {"cell 1": {"from_its_crystal_eV": -0.14, "film's_bonds_changed": {"broken": {"Si–N": 4, "Si–C": 2, "B–C": 1}, "made": {"Si–C": 2, "Si–N": 2, "B–N": 2}}, "neighbours_Å": "N 2.25, N 2.27, C 2.62", "guest's_Bader_charge_e": 1.04, "cell's_moment_μB": 0, "lowest_empty_level": {"over_the_film's_valence_edge_eV": 2.43, "share_on_the_guest": 0.37}, "atoms_within_3.6_Å_of_the_guest_xyz": "N -1.37 0.42 -1.73; N 2.23 0.11 -0.38; C 1.41 -0.22 2.19; B 2.39 0.20 1.09; H -2.08 0.36 1.94; Si -2.71 0.89 -0.83; N 1.18 1.82 -2.16; N -3.05 -0.76 -0.06; Si 2.45 1.84 -0.98; N -2.28 2.36 0.04; Si -1.44 -0.67 -3.02; N -2.40 1.25 2.31; N -1.51 -2.27 -2.31"}, "cell 2": {"film's_bonds_changed": {"broken": {"Si–N": 5, "B–N": 1}, "made": {"Si–N": 5, "B–N": 1}}, "neighbours_Å": "none (the nearest is H at 2.62)", "guest's_Bader_charge_e": 0.1, "cell's_moment_μB": 0, "highest_filled_level": {"over_the_film's_valence_edge_eV": 0.18, "share_on_the_guest": 0.55}, "atoms_within_3.6_Å_of_the_guest_xyz": "H 0.13 -1.39 -2.21; H 2.32 1.25 0.14; H -2.69 0.97 -1.13; N -2.89 1.18 -0.15; N 2.09 -1.82 2.11; N -1.65 -2.88 1.09; B -2.44 2.51 0.19; N 3.29 1.39 0.39"}, "cell 3": {"from_its_crystal_eV": 0.6, "film's_bonds_changed": {"broken": {"B–N": 1, "N–H": 1}, "made": {"B–H": 1}}, "neighbours_Å": "N 2.20, N 2.25, N 2.41", "guest's_Bader_charge_e": 1.18, "cell's_moment_μB": 0, "atoms_within_3.6_Å_of_the_guest_xyz": "N 1.81 1.14 0.52; N -1.81 -1.02 -0.85; N -1.05 0.02 2.18; H -0.62 -0.84 2.54; H 1.14 -2.54 -0.80; B -1.38 -2.40 -0.90; B -2.39 -0.34 1.67; N -0.81 -3.07 0.24; Si 3.28 0.34 0.26; N 2.99 -1.43 0.48; Si 1.68 2.53 1.51; N 0.06 2.63 2.22; C -3.33 0.53 0.77; N -2.01 2.22 -1.75; B 0.68 -3.45 -0.11; Si -0.55 1.39 3.20; Si -3.46 -0.69 -0.70"}}}, "+2": {"mean_from_its_crystal_eV": {"r²SCAN": 1.97, "r²SCAN+rVV10": 1.82, "PBEsol": 1.88}, "mean_from_the_free_atom_eV": {"r²SCAN": 0.9, "r²SCAN+rVV10": 0.49, "PBEsol": 0.68, "HSE06": 0.92, "DD-PBE0": 0.86}, "r²SCAN_lowest_sites": {"cell 1": {"from_its_crystal_eV": 1.97, "charge_correction_in_that_eV": 0.84, "film's_bonds_changed": {"made": {"Si–C": 1, "B–N": 1}}, "neighbours_Å": "C 2.20, N 2.23, Si 3.08", "guest's_Bader_charge_e": 0.98, "cell's_moment_μB": 0, "lowest_empty_level": {"over_the_film's_valence_edge_eV": 1.25, "share_on_the_guest": 0.35}, "atoms_within_3.6_Å_of_the_guest_xyz": "C 1.88 -1.06 0.46; N -2.15 0.61 0.07; H -2.38 -0.28 -0.37; N 0.82 0.31 2.73; N -1.82 -0.87 2.12; B 2.79 -0.73 -0.73; Si -0.31 -1.03 2.88; Si 2.41 -0.08 1.99; B -2.60 1.71 -0.78; Si -2.74 0.50 1.78; Si 1.53 -2.78 1.18; N 2.55 -0.72 -2.15; N 0.31 -2.56 2.38; N -2.30 1.59 -2.22; N 2.51 2.02 -1.55"}, "cell 2": {"from_its_crystal_eV": 2.29, "charge_correction_in_that_eV": 1.05, "film's_bonds_changed": {"broken": {"Si–N": 5, "B–N": 1}, "made": {"Si–N": 5, "B–N": 1}}, "neighbours_Å": "N 2.24, N 2.34, N 2.34, N 2.40", "guest's_Bader_charge_e": 1.19, "cell's_moment_μB": 0, "atoms_within_3.6_Å_of_the_guest_xyz": "N 0.16 -1.60 1.57; N 1.50 1.78 -0.23; N -1.33 1.73 -0.83; N 1.68 -0.58 -1.62; H -0.59 2.37 -0.51; B 0.90 -2.60 0.74; H 1.24 -0.77 -2.53; Si 2.40 1.07 -1.53; B 1.39 2.63 0.74; N 2.32 -2.26 0.58; B -1.61 0.99 2.74; Si -2.75 2.10 0.18; Si -1.26 -2.15 2.41; Si 2.70 -1.98 -1.10; N -0.46 1.89 3.01"}, "cell 3": {"from_its_crystal_eV": 1.64, "charge_correction_in_that_eV": 0.92, "film's_bonds_changed": {"broken": {"Si–N": 1, "N–H": 1}, "made": {"N–H": 1}}, "neighbours_Å": "N 2.15, N 2.19, N 2.25, N 2.42, N 2.62", "guest's_Bader_charge_e": 1.16, "cell's_moment_μB": 0, "atoms_within_3.6_Å_of_the_guest_xyz": "N -0.08 0.94 -1.93; N 1.00 -1.95 0.04; N -1.37 0.90 1.53; N 1.80 1.57 0.41; N -2.56 -0.50 -0.28; H 2.51 0.91 0.09; B -0.06 -2.54 0.88; Si -2.56 1.18 0.25; N -0.57 -1.72 -2.41; B 1.57 2.54 -0.68; B 1.80 1.68 1.85; Si -0.06 -0.23 -3.11; Si 0.73 -2.56 -1.65; Si -0.61 2.49 -1.90; N -1.96 2.43 -0.76; B 2.43 -2.27 0.39; B -2.32 0.14 2.47; Si -2.72 -1.91 0.80; Si -0.77 2.20 2.53; N -2.11 -1.31 2.39; C -1.42 -3.18 0.54"}}}}, "charges_with_no_value": {"+1": "In r²SCAN a hole lies in the film, or in a new bond between its anions, in most or all of the cells."}, "doubts": ["Some of these results are doubtful; see the notes after them."], "notes_on_the_results": {"doubts": ["No lower charge than the stablest was tried.", "At charge 0 in cell 1, the guest binds to or undoes a flaw of the cell's own (B with 2 bonds, C with 3 bonds, Si with 3 bonds, Si with 5 bonds), which may hold some of the charge, and may be rarer in a real film.", "At charge 0 in cell 2, the film ends 2.77 eV lower in r²SCAN once the guest is taken out again, and that gain isn't counted.", "At charge 0 in cell 3, the guest binds to or undoes a flaw of the cell's own (B with 4 bonds), which may hold some of the charge, and may be rarer in a real film.", "At charge 0, the cells' sites rank quite differently in PBEsol than in r²SCAN, so the mean there is probably too high, and its levels unsure.", "At charge +2 in cell 1, the guest binds to or undoes a flaw of the cell's own (B with 2 bonds, C with 3 bonds, Si with 3 bonds), which may hold some of the charge, and may be rarer in a real film.", "At charge +2 in cell 1, the film ends 0.06 eV lower in r²SCAN once the guest is taken out again, and that gain isn't counted.", "At charge +2 in cell 2, the film ends 2.77 eV lower in r²SCAN once the guest is taken out again, and that gain isn't counted.", "At charge +2, the cells' sites rank quite differently in PBEsol than in r²SCAN, so the mean there is probably too high, and its levels unsure."]}, "run_times": ["the guest's starting places, by geometry alone, 3 runs: 12 to 21 s each on 4 vCPUs (AMD EPYC 9755).", "relaxations with a learned potential, and not DFT, 18 runs (125 atoms): 6 to 26 s each on one shared H100.", "relaxations at each charge, in r²SCAN at the searches' cutoff, in our DFT code, 3 runs (125 atoms): 75 to 81 s each on one H100.", "single points in r²SCAN, then r²SCAN+rVV10, then PBEsol, with the search for lower states, in our DFT code, 12 runs (124 to 125 atoms): 41 to 270 s each on 8 vCPUs (AMD EPYC, AMD EPYC 9755).", "single points in HSE06, then DD-PBE0, with the search for lower states, in our DFT code, 3 runs (124 atoms): 13 to 15 s each on one H200.", "relaxations at each charge, in r²SCAN at the searches' cutoff, in our DFT code, 3 runs (125 atoms): 203 to 488 s each on 4 vCPUs (AMD EPYC 9755).", "relaxations of the film with the guest taken out, in r²SCAN at the searches' cutoff, in our DFT code, 4 runs (124 atoms): 154 to 324 s each on 4 vCPUs (AMD EPYC 9755).", "single points in r²SCAN, with the search for lower states, in our DFT code, 4 runs (124 atoms): 44 to 412 s each on 8 vCPUs (AMD EPYC 9755).", "single points in HSE06, then DD-PBE0, with the search for lower states, in our DFT code, 9 runs (125 atoms): 15 to 28 s each on one H100.", "the free atom in r²SCAN, in our DFT code (1 atoms): 21 s on 8 vCPUs (AMD EPYC).", "the free atom in r²SCAN+rVV10, in our DFT code (1 atoms): 33 s on 8 vCPUs (AMD EPYC).", "the free atom in PBEsol, in our DFT code (1 atoms): 8 s on 8 vCPUs (AMD EPYC).", "the free atom in HSE06, in our DFT code (1 atoms): 29 s on 8 vCPUs (AMD EPYC).", "the free atom in DD-PBE0, in our DFT code (1 atoms): 70 s on 8 vCPUs (AMD EPYC 9755).", "the guest's own crystal, relaxed in r²SCAN, in our DFT code (2 atoms): 21 s on 8 vCPUs (AMD EPYC).", "the guest's own crystal, relaxed in r²SCAN+rVV10, in our DFT code (2 atoms): 26 s on 8 vCPUs (AMD EPYC).", "the guest's own crystal, relaxed in PBEsol, in our DFT code (2 atoms): 16 s on 8 vCPUs (AMD EPYC)."]}